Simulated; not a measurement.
{"formula": "Ti2SiAs3", "space_group": "P-4m2", "property": "relaxed structure and formation energy", "method": {"name": "r²SCAN", "program": "dft", "known_error": "On compounds other than oxides and halides in our tests, it missed measured formation enthalpies by 0.06 eV per atom and volumes by 1.6% on average. Its competing phases and elements may have used any of our builds. Put on one zero, their energies agreed within 0.13 meV per atom in nine of ten, but about one magnetic run in fifty ended in another state."}, "notes": ["A learned potential took the relaxation's first steps, and DFT finished it. No distortion of lower symmetry was looked for, except any that an order of spins or orbitals brings, so the crystal may be unstable against one.", "The hull is built from a list of measured and predicted phases of these elements, in the same method. Most of those were relaxed by a learned potential and then loosely by DFT, which in a few left the potential's cell as it was.", "In our tests the cohesive energies of 22 transition metals missed by 0.4 eV per atom on average, and a compound carries its elements' errors in proportion.", "The states at the Fermi level are averaged over about 0.1 eV.", "A label such as As1 counts that element's sites, in the structure's order.", "The formation energy is relative to ω-Ti (lower in r²SCAN than its usual form), diamond Si and black As (not its usual form).", "Our list of phases has no other structure of this formula, so none was compared."], "values": {"formation_energy_eV_per_atom": -0.671, "energy_above_hull_meV_per_atom": 77, "cohesive_energy_eV_per_atom": 4.45, "band_gap_eV": 0.0, "states_at_fermi_level_per_eV_per_atom": 0.29, "unenhanced_sommerfeld_coefficient_mJ_per_K2_per_mol_of_atoms": 0.69, "density_g_per_cm3": 5.98, "volume_Å3_per_atom": 16.14, "magnetic_order": "none", "dimensions_of_bonding": 3, "is_polar": false, "nearest_neighbours_Å": {"Si–As": 2.49, "Ti–As": 2.68}, "neighbours": {"Ti": "7 As (4 at 2.68, 2 at 2.69 and 1 at 2.75 Å) and 2 Si at 2.69 Å", "Si": "4 As at 2.49 Å and 4 Ti at 2.69 Å", "As1": "4 Si at 2.49 Å and 4 Ti at 2.69 Å", "As2": "5 Ti (4 at 2.68 and 1 at 2.75 Å) and 4 As at 3.05 Å"}, "shortest_distances_of_other_pairs_Å": {"Ti–Ti": 3.52, "Si–Si": 3.52}, "lowest_mixture_of_other_formulas": [{"formula": "TiAs", "space_group": "P6_3/mmc", "share_of_atoms": 0.667, "formation_energy_eV_per_atom": -1.06, "structure_is_from": "the Materials Project"}, {"formula": "SiAs", "space_group": "Cmc2_1", "share_of_atoms": 0.333, "formation_energy_eV_per_atom": -0.124, "structure_is_by_analogy": true}], "energy_above_that_mixture_meV_per_atom": 77}, "structure": {"cell": {"a": 3.519, "c": 7.82}, "sites": [["Ti", "2g", 0, 0.5, 0.2609], ["Si", "1a", 0, 0, 0], ["As", "1b", 0.5, 0.5, 0], ["As", "2g", 0, 0.5, 0.6124]], "relaxed_in": "r²SCAN", "before_relaxation": {"source": "a calculated one, made by putting other elements into a structure from the Materials Project or the Crystallography Open Database and relaxing it with the learned potential PET-OMat", "space_group": "P-4m2", "cell": {"a": 3.551, "c": 7.829}, "sites": [["Ti", "2g", 0, 0.5, 0.2606], ["Si", "1a", 0, 0, 0], ["As", "1b", 0.5, 0.5, 0], ["As", "2g", 0, 0.5, 0.6102]]}}, "notes_on_the_results": {"notes": ["Through its 7 As, Ti shares faces with 2 Ti, edges with 6 Ti and 2 Si, and corners with 8 Ti and 4 Si. Through its 4 As, Si shares edges with 4 Ti and 4 Si, and corners with 8 Ti and 4 Si (Si–As–Si 180°).", "The relaxed crystal is itself among the listed phases, one built by analogy with a form of Hf₂SiAs₃.", "No lower state came from starting with parallel spins."]}, "run_times": {"relaxation_and_ground_state": ["r²SCAN single point, 5 runs (6 atoms): from 9 s (100 k-points, spin-polarised) to 18 s (294 k-points, light settings) on 4 vCPUs, summing to 59 s.", "r²SCAN relaxation (6 atoms, 384 k-points, 6 steps): 13 s on 4 vCPUs (AMD EPYC 9R45).", "r²SCAN single point with band energies (6 atoms, 486 k-points, bands at 214 k-points): 14 s on 4 vCPUs (Intel Xeon 6975P-C).", "Together these used 5.7 vCPU-minutes."]}}